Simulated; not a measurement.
{"material": "amorphous SiO₂/largely crystalline HfO₂ with an oxide layer of 50% Nd and 50% U, at 3.6×10¹⁴ cations/cm²", "family": "thinner and thicker dipole layers between amorphous silica and largely crystalline hafnia", "design": {"dopant": "U", "codopant": "Nd", "share": 50, "cations": 4}, "added_cations_1e14_per_cm2": {"Nd": 1.81, "U": 1.81}, "method": "Learned potentials made this structure. NEP89 quenched the two films, and PET-MAD relaxed them, and then, with every mass set to 25 u, melted the middle of the stack at 5000 K, held it at 3200 K for 4.5 ps, cooled it to 1400 K in 9 ps and then to 100 K, and relaxed it. r²SCAN in our DFT code at 500 eV (PAW, Γ point, dipole correction) then relaxed it for up to 12 steps, towards 0.12 eV/Å. Atoms tagged 0 stayed where the potentials put them, and those tagged 2 moved as one body. The undoped stacks' and crystalline oxides' values were calculated beforehand in our DFT code, with the same PAW files. A threshold shift is the vacuum step of a blank, which is the same stack with a layer of HfO₂, less this stack's. The learned potential is poor for open 4f shells, so it melted La in place of Nd, and only the DFT relaxation tells the two apart. There Nd is trivalent, with its 4f electrons held in the core, so their levels are left out of the gap. The blank's layer has as many cations as this one. What HSE06 adds to the blank is taken from a blank with eight. No cell was tested for whether bonds still join the silica to the hafnia.", "check_against_measurements": "At this dose the method failed its check. With La, Al and Y, mean shifts from the blank were 0.165 V off, where predicting no shift gives 0.166, though the three came out in the measured order. From the stack with no layer, which wasn't the check's zero, they were 0.05 V off. The measured values were interpolated or scaled from other doses, and the other elements and quantities are unchecked at this one. No measured shift was compared for Nd. No measured shift was compared for U.", "limits": "There is no silicon channel, gate metal or fixed charge, and the layer was put at the interface by hand. The potentials have no explicit long-range electrostatics. PET-MAD's energies favour large dipoles more than r²SCAN's do, so it probably exaggerates differences between layers. The slab's free faces can set its gap. The melt's height is fixed by an assumed volume for each oxide, which the added thickness mostly repeats.", "note": "This is one small glass. Its step scatters from glass to glass by 0.6 to 1.2 V, depending on the layer, so only the mean of many is a prediction. A state's shares are as our DFT code divides it among the atoms, and another division would give other shares.", "caution": "Some of these results are doubtful; see the notes after them.", "zero_of_the_shifts": "The blank only adds HfO₂ to HfO₂, which should shift nothing, yet its vacuum step lies 0.21 ± 0.05 V from that of the stack with no layer, for an unknown cause. So the zero of these shifts is unsure by about that much, and those from the blank were mostly more negative than the measured ones.", "threshold_shift_of_all_cells_V": {"mean": -0.228, "standard_error": 0.063, "cells": 125, "mean_from_the_stack_with_no_layer": -0.016}, "r2SCAN": {"vacuum_step_hafnia_less_silica_eV": -1.633, "slab_gap_eV": 1.51, "highest_filled_state_shares": {"O": 0.94, "Si": 0.0, "Hf": 0.05, "Nd": 0.0, "U": 0.0}, "lowest_empty_state_shares": {"O": 0.09, "Si": 0.0, "Hf": 0.0, "Nd": 0.0, "U": 0.91}, "threshold_shift_V": -0.242, "largest_force_left_eV_per_angstrom": 0.102, "dopants": {"Nd": {"effective_coordination_number": 4.51, "oxygen_bond_angstrom": 2.346, "share_of_its_oxygens_on_Si": 0.22, "share_of_its_oxygens_on_Hf": 0.56}, "U": {"effective_coordination_number": 4.76, "oxygen_bond_angstrom": 2.023, "share_of_its_oxygens_on_Si": 0.3, "share_of_its_oxygens_on_Hf": 0.3}}, "Si_O_Si_bridges": 42, "oxygens_on_one_Si": 12, "O_O_bonds": 0}, "structure_from_the_learned_potentials": {"cell_angstrom": [10.5, 10.5, 28.0], "elements": "O Si Si Si O O O Si O O O Si Si O Si O Si Si Si O Si O O Si O O O Si Si O O O O O Si O O Si O O Si O O O O Si O O Si O O O O Si O Si O O O Si Si O O Si O O O O O O O O Hf O O Hf O O O O Hf O O Hf Hf O Hf O O O Hf O Hf O O O O O Hf O Hf O O O Hf O O Hf O O Hf Hf O O Hf O O O O Hf Hf O O O O Hf O Hf O O Hf O O O Hf O O O Hf O Hf O O Hf O Nd O O O U O Nd O O U O O", "tags": "1110001111100100011011100101100111000101100000110010101100000111001000012121221112122112221111122121211122121111212222112211112222121122222211211111111111111", "positions_angstrom": [[3.96, 1.981, 10.729], [3.573, 3.538, 11.026], [6.458, 7.21, 8.973], [1.159, 3.825, 5.791], [6.919, 7.622, 5.807], [6.469, 1.469, 6.028], [10.417, 4.216, 9.754], [0.472, 3.974, 11.256], [7.827, 2.406, 13.183], [7.408, 1.15, 10.882], [2.759, 8.149, 10.268], [8.874, 3.632, 6.116], [10.361, 4.846, 8.292], [5.49, 1.41, 12.681], [3.841, 4.795, 5.595], [1.033, 4.197, 7.378], [7.846, 0.888, 6.706], [8.243, 1.576, 9.557], [4.071, 9.057, 9.842], [4.77, 3.497, 5.196], [7.465, 4.436, 10.377], [1.182, 10.152, 10.58], [3.981, 1.487, 16.217], [8.081, 8.376, 6.691], [1.217, 0.791, 8.028], [0.131, 7.682, 11.161], [1.856, 8.238, 7.209], [2.354, 1.644, 16.422], [0.392, 0.04, 9.202], [8.982, 2.022, 6.41], [10.392, 9.069, 8.66], [6.433, 3.601, 11.341], [5.414, 8.121, 9.819], [0.136, 6.886, 14.465], [2.26, 1.358, 6.925], [3.602, 4.779, 7.194], [3.718, 9.927, 8.418], [6.751, 2.13, 11.988], [2.317, 4.683, 5.002], [9.781, 1.11, 9.691], [4.152, 0.875, 11.873], [7.567, 8.204, 8.25], [1.594, 2.268, 5.776], [10.159, 4.002, 5.165], [4.715, 6.122, 5.273], [6.066, 3.047, 6.079], [3.793, 7.702, 14.392], [8.003, 3.193, 9.429], [0.318, 7.854, 7.684], [0.245, 6.421, 8.458], [9.98, 0.688, 13.41], [8.157, 9.908, 6.149], [2.979, 0.849, 12.938], [4.162, 3.597, 8.136], [10.164, 2.827, 12.043], [1.445, 8.622, 11.155], [7.372, 3.883, 5.555], [3.384, 2.216, 7.737], [7.768, 0.681, 8.291], [3.17, 9.232, 7.042], [5.41, 7.195, 6.283], [4.09, 4.198, 9.627], [6.928, 5.84, 9.731], [9.487, 2.214, 13.382], [5.585, 6.609, 7.798], [2.811, 0.039, 6.149], [4.409, 9.992, 11.106], [9.612, 7.793, 6.563], [8.996, 4.578, 7.439], [4.389, 8.449, 6.351], [5.712, 3.369, 7.651], [1.653, 1.618, 14.998], [4.267, 0.124, 22.569], [8.046, 7.792, 12.616], [5.739, 0.125, 21.184], [3.092, 0.192, 18.987], [2.974, 8.881, 22.941], [8.259, 7.123, 20.99], [7.008, 2.039, 19.192], [7.031, 5.272, 19.346], [8.623, 3.549, 18.942], [8.262, 3.624, 20.991], [10.166, 7.708, 18.169], [4.267, 3.624, 22.572], [6.851, 5.377, 21.475], [8.127, 5.532, 13.994], [7.695, 3.834, 15.067], [5.734, 7.125, 21.182], [0.168, 1.874, 22.992], [0.167, 8.876, 22.994], [5.708, 1.947, 17.334], [2.363, 5.392, 19.202], [1.312, 0.072, 13.764], [9.479, 10.147, 17.4], [9.691, 5.178, 19.033], [3.014, 0.125, 20.983], [5.415, 8.873, 22.997], [1.788, 8.956, 19.263], [9.519, 3.624, 22.572], [7.408, 6.99, 17.335], [1.6, 5.379, 21.47], [4.068, 4.127, 12.425], [4.351, 1.704, 18.852], [7.719, 3.912, 17.097], [1.604, 1.876, 21.468], [0.483, 7.128, 21.179], [6.65, 0.163, 17.463], [6.854, 1.874, 21.477], [4.31, 9.154, 18.533], [5.919, 5.191, 15.414], [6.068, 8.642, 17.578], [8.654, 6.857, 18.933], [5.739, 3.625, 21.185], [1.136, 9.268, 15.267], [1.603, 8.877, 21.467], [0.488, 0.126, 21.178], [0.166, 5.376, 22.994], [5.412, 5.376, 22.998], [0.496, 5.263, 12.274], [3.034, 3.483, 18.831], [9.517, 7.125, 22.571], [8.265, 0.118, 20.991], [6.054, 8.613, 15.643], [9.564, 1.871, 18.897], [4.809, 6.814, 17.91], [8.277, 0.324, 18.789], [3.012, 3.627, 20.988], [9.522, 0.122, 22.571], [8.225, 5.377, 22.945], [8.228, 1.877, 22.946], [6.113, 5.369, 17.48], [2.972, 5.381, 22.941], [2.148, 3.098, 17.081], [7.366, 8.845, 19.28], [6.852, 8.875, 21.475], [3.007, 7.134, 20.985], [0.486, 3.627, 21.179], [2.975, 1.878, 22.94], [4.264, 7.127, 22.57], [5.416, 1.874, 22.997], [0.643, 9.139, 17.296], [1.904, 1.901, 19.469], [8.225, 8.874, 22.948], [3.006, 7.264, 18.695], [8.604, 5.039, 11.332], [4.046, 3.495, 14.593], [9.534, 3.051, 14.753], [1.968, 3.519, 11.025], [1.908, 0.354, 17.33], [2.025, 7.195, 14.678], [6.181, 2.564, 15.412], [6.158, 7.17, 14.116], [2.113, 7.529, 16.967], [4.788, 3.876, 17.748], [9.429, 6.522, 12.575], [2.59, 5.322, 14.807], [1.774, 8.794, 12.741]]}, "structure_after_r2SCAN": {"cell_angstrom": [10.5, 10.5, 28.0], "elements": "O Si Si Si O O O Si O O O Si Si O Si O Si Si Si O Si O O Si O O O Si Si O O O O O Si O O Si O O Si O O O O Si O O Si O O O O Si O Si O O O Si Si O O Si O O O O O O O O Hf O O Hf O O O O Hf O O Hf Hf O Hf O O O Hf O Hf O O O O O Hf O Hf O O O Hf O O Hf O O Hf Hf O O Hf O O O O Hf Hf O O O O Hf O Hf O O Hf O O O Hf O O O Hf O Hf O O Hf O Nd O O O U O Nd O O U O O", "tags": "1110001111100100011011100101100111000101100000110010101100000111001000012121221112122112221111122121211122121111212222112211112222121122222211211111111111111", "positions_angstrom": [[4.182, 2.023, 10.689], [3.636, 3.524, 11.018], [6.474, 7.196, 8.966], [1.159, 3.825, 5.791], [6.919, 7.622, 5.807], [6.469, 1.469, 6.028], [10.462, 4.216, 9.75], [0.573, 3.94, 11.217], [7.947, 2.404, 13.227], [7.458, 1.168, 10.904], [2.843, 8.187, 10.312], [8.874, 3.632, 6.116], [10.361, 4.846, 8.292], [5.603, 1.404, 12.722], [3.841, 4.795, 5.595], [1.033, 4.197, 7.378], [7.846, 0.888, 6.706], [8.26, 1.586, 9.556], [4.135, 9.082, 9.831], [4.77, 3.497, 5.196], [7.541, 4.476, 10.425], [1.226, 10.181, 10.565], [4.267, 1.769, 16.188], [8.081, 8.376, 6.691], [1.217, 0.791, 8.028], [0.266, 7.724, 11.195], [1.856, 8.238, 7.209], [2.642, 1.858, 16.402], [0.402, 0.038, 9.2], [8.982, 2.022, 6.41], [10.392, 9.069, 8.66], [6.555, 3.648, 11.448], [5.451, 8.122, 9.808], [0.438, 6.955, 14.41], [2.26, 1.358, 6.925], [3.602, 4.779, 7.194], [3.718, 9.927, 8.418], [6.858, 2.149, 12.039], [2.317, 4.683, 5.002], [9.793, 1.108, 9.685], [4.303, 0.914, 11.837], [7.567, 8.204, 8.25], [1.594, 2.268, 5.776], [10.159, 4.002, 5.165], [4.715, 6.122, 5.273], [6.066, 3.047, 6.079], [4.127, 7.794, 14.233], [8.044, 3.215, 9.472], [0.318, 7.854, 7.684], [0.245, 6.421, 8.458], [10.133, 0.763, 13.477], [8.157, 9.908, 6.149], [3.06, 0.904, 12.809], [4.162, 3.597, 8.136], [10.194, 2.854, 12.01], [1.556, 8.698, 11.189], [7.372, 3.883, 5.555], [3.384, 2.216, 7.737], [7.768, 0.681, 8.291], [3.17, 9.232, 7.042], [5.41, 7.195, 6.283], [4.094, 4.231, 9.621], [6.949, 5.834, 9.73], [9.596, 2.269, 13.388], [5.585, 6.609, 7.798], [2.811, 0.039, 6.149], [4.539, 10.035, 11.062], [9.612, 7.793, 6.563], [8.996, 4.578, 7.439], [4.389, 8.449, 6.351], [5.712, 3.369, 7.651], [1.931, 1.781, 14.979], [4.614, 0.38, 22.584], [8.324, 7.927, 12.738], [6.087, 0.381, 21.199], [3.403, 0.443, 18.999], [3.322, 9.138, 22.956], [8.607, 7.379, 21.004], [7.309, 2.284, 19.246], [7.338, 5.524, 19.346], [8.901, 3.79, 18.958], [8.61, 3.88, 21.005], [10.496, 7.921, 18.179], [4.615, 3.881, 22.586], [7.199, 5.633, 21.49], [8.351, 5.676, 14.018], [7.909, 3.984, 15.086], [6.082, 7.382, 21.196], [0.516, 2.13, 23.007], [0.515, 9.132, 23.009], [6.026, 2.232, 17.344], [2.674, 5.643, 19.221], [1.488, 0.22, 13.786], [9.812, 10.381, 17.447], [9.966, 5.418, 18.959], [3.361, 0.382, 20.998], [5.762, 9.129, 23.012], [2.1, 9.203, 19.264], [9.867, 3.88, 22.587], [7.706, 7.227, 17.313], [1.948, 5.635, 21.484], [4.082, 4.102, 12.439], [4.652, 1.949, 18.816], [7.882, 4.0, 17.118], [1.952, 2.133, 21.483], [0.831, 7.384, 21.194], [6.966, 0.44, 17.492], [7.202, 2.131, 21.492], [4.622, 9.405, 18.56], [6.16, 5.418, 15.432], [6.371, 8.913, 17.609], [8.954, 7.111, 18.925], [6.087, 3.882, 21.199], [1.418, 9.408, 15.292], [1.951, 9.133, 21.482], [0.836, 0.382, 21.193], [0.513, 5.632, 23.009], [5.76, 5.632, 23.012], [0.661, 5.246, 12.21], [3.309, 3.732, 18.817], [9.864, 7.381, 22.586], [8.613, 0.375, 21.006], [6.288, 8.912, 15.701], [9.864, 2.131, 18.906], [5.123, 7.066, 17.963], [8.591, 0.579, 18.811], [3.359, 3.883, 21.002], [9.869, 0.379, 22.585], [8.573, 5.633, 22.96], [8.576, 2.133, 22.961], [6.393, 5.624, 17.504], [3.319, 5.637, 22.955], [2.442, 3.323, 17.053], [7.707, 9.091, 19.287], [7.2, 9.131, 21.489], [3.355, 7.39, 21.0], [0.834, 3.883, 21.194], [3.323, 2.134, 22.955], [4.612, 7.383, 22.584], [5.763, 2.131, 23.012], [0.959, 9.364, 17.334], [2.218, 2.146, 19.471], [8.573, 9.13, 22.962], [3.32, 7.511, 18.715], [8.67, 5.18, 11.346], [4.282, 3.726, 14.643], [9.706, 3.171, 14.718], [2.031, 3.374, 10.978], [2.234, 0.573, 17.326], [2.334, 7.385, 14.704], [6.376, 2.786, 15.362], [6.489, 7.404, 14.222], [2.462, 7.74, 16.949], [5.061, 4.143, 17.768], [9.651, 6.57, 12.606], [2.856, 5.531, 14.888], [1.908, 8.896, 12.77]]}, "notes_on_the_results": {"known_limit": "Where our DFT code holds a lanthanide's 4f shell in the core, it uses pslibrary's PAW files with an added f projector. That projector was set by agreement with VASP, so a repeat in VASP isn't wholly independent. "}, "run_times": ["melt and quench of 2 cells with the learned potential PET-MAD, 64 runs (157 atoms): 1,991 to 5,179 s each on 4 vCPUs (AMD EPYC, Intel Xeon).", "r²SCAN relaxation in our DFT code, 126 runs (157 atoms): 367 to 2,082 s each on 16 vCPUs (AMD EPYC, Intel Xeon).", "HSE06 single point in our DFT code, 4 runs (157 atoms): 545 to 947 s each on 16 vCPUs (AMD EPYC)."]}